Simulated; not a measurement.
{"kind": "a ferroelectric domain wall's energy and its barrier to moving", "material": "AlP", "phase": "wurtzite (P6₃mc), whose non-polar parent has flat hexagonal layers. That phase is assumed, and needn't be the stable one, nor switch in practice", "condition": "a bulk crystal strained across its polar axis, by +3% in both directions, with c relaxed, as in a film", "wall": "180° wall on (21-30), an IDB* with a kink every 2½ cells, whose step moves those kinks", "method": "Plane-wave PAW DFT at 0 K, with no applied field and no zero-point energy, in our DFT code, whose builds are named with the runs below. The main method is r²SCAN+rVV10, on whose forces the structures were relaxed. The periodic cell has 108 sites and two walls, and is 35 Å long. Its first two vectors are the single domain's, and its third was free, under that domain's own stress, so that the energies are enthalpies. The two domains were joined at a plane and relaxed, from 3 starts. The learned potential PET-MAD then relaxed 15 shaken or shifted copies of one wall, and DFT tried 1 of the other forms that it found. The step is a climbing elastic band of 7 images, on which one wall moves by 1.30 Å to its next like place, everywhere at once. PET-MAD relaxed 4 starting paths, and DFT 1 of them, with steps that the potential proposed. All that was done again in r²SCAN and PBEsol, each from its own relaxed crystal. The values in LDA and HSE06 are single points on the main method's structures, stretched to each one's own lattice, which tend to agree better than separate relaxations would. VASP 6.6.1 repeated the main method's points, with its own PAW potentials at 600 eV, and a roughly converged run put another spin state of one structure 2.1 eV higher. Our DFT code's energies are on a 3×2×1 k-mesh through Γ, where the relaxations had it shifted, at a cutoff of 300 eV. Its search for lower electronic states was on for each of those points, which were closed shells, without spin. A real wall moves far more easily, by small nuclei and with the help of heat.", "numerical_checks": "In a few early wurtzites and PbTiO₃, VASP's wall energies and barriers on the same structures lay within 3% of these. In 19 walls a search three times as wide changed no energy by over 0.1%, and lowered no barrier by over 3.4 mJ/m² (7%). In short cells of 17 wurtzites and PbTiO₃ the RPA's wall energies lay 3 to 14% over r²SCAN's, and its barriers within 9%. In AgI, CuI and CuBr its energies were 25 to 290% higher, and its barriers up to 41%. In nine fluorites its energies lay within 3%, but for the Pbca wall's, which were about 10 mJ/m² (35 to 71%) lower, and its barriers were up to 54% higher. In longer cells GaN's values moved by under 1%, and the energy and barrier of PbTiO₃'s 90° wall by 1.5 and 11%.", "series": ["The 180° wall on (21-30), an IDB* with a kink every 2½ cells, whose step moves those kinks, in bulk AlP that is strained across its polar axis, changing the biaxial strain"], "lab_check": "No measured barrier or binding energy was found, nor any directly measured wall energy, so those are unchecked. The main method met five of six marks on walls' structure and gap, which were set beforehand. At GaN's (10-10) wall one domain's Ga layers lie 7.5 pm along c from the other's N layers, against a measured 8 ± 1 (7% less), and the wall expands by 4.7 pm, against 0 ± 4, which is the miss (1.7% of the planes' spacing; Labat et al., doi:10.1021/acsnano.5b03857). That plane is lower than (11-20), as is seen. The gap there is unchanged within 0.4%, where luminescence suggests a fall of 0.55% (arXiv:1607.04036). That met its mark only barely, so small changes of a gap shouldn't be trusted. In GaN with 31% Sc, the steps between facing columns are 2% larger for the metals, and 15% smaller for N, than those imaged in a film that its authors modelled at that share (arXiv:2312.08645).", "wall_energy_mJ_per_m2": {"r²SCAN+rVV10": 195.0, "r²SCAN": 184.5, "PBEsol": 178.3, "LDA": 189.2, "HSE06": 183.9, "r²SCAN+rVV10 in VASP": 193.5}, "barrier_to_one_step_mJ_per_m2": {"r²SCAN+rVV10": 142.3, "r²SCAN": 143.6, "PBEsol": 127.9, "LDA": 131.8, "HSE06": 142.2, "r²SCAN+rVV10 in VASP": 142.6}, "agreement": "The methods agree on the sign of the wall's energy, and span 9% of the largest value. The methods agree on the sign of the barrier, and span 11% of the largest value.", "frame": "The wall lies in the xy plane, with the domain A above it and B below, and a step moves it upwards, so that B grows. From the non-polar parent, A's cations are shifted against its anions towards +x, and B's towards −x, and at a 90° wall both towards +z as well. A row is a line of atoms along x.", "in_r²SCAN+rVV10": {"single_domain": {"lattice_Å": {"a": 3.975, "c": 6.258}, "tensile_stress_GPa": {"a": 5.6, "c": 0.0}, "change_of_polarisation_as_the_wall_passes_by_Berry_phases_µC_per_cm2": 173.4}, "expansion_across_the_wall_pm": 7, "offset_of_A's_cation_lattice_from_B's_along_x_and_y_pm": [100, 0], "rows_across_the_wall": {"columns": "element, height above the wall (Å), shift along x (Å) from the middle of its three anions in the basal plane and the two along c", "rows": ["Al -8.2 -0.746", "Al -7.4 -0.746", "Al -6.9 -0.746", "Al -6.1 -0.746", "Al -5.6 -0.748", "Al -4.8 -0.747", "Al -4.3 -0.749", "Al -3.5 -0.746", "Al -3.0 -0.749", "Al -2.2 -0.744", "Al -1.7 -0.653", "Al -0.9 -0.648", "Al -0.4 -0.652", "Al 0.4 0.652", "Al 0.9 0.648", "Al 1.7 0.653", "Al 2.2 0.744", "Al 3.0 0.749", "Al 3.5 0.746", "Al 4.3 0.749", "Al 4.8 0.748", "Al 5.6 0.748", "Al 6.1 0.746", "Al 6.9 0.746", "Al 7.4 0.746", "Al 8.2 0.746", "Al 8.7 0.746"]}, "bonds_and_charges": {"about": "An ion's neighbours are the counter-ions within 1.27 times the mean of its three shortest bonds.", "in_a_domain": {"Al": {"ions_by_number_of_neighbours": {"4": 2}, "shortest_mean_longest_bond_Å": [2.383, 2.406, 2.413], "least_and_most_Bader_charge": [2.19, 2.19]}, "P": {"least_and_most_Bader_charge": [-2.19, -2.19]}}, "within_2.9_Å_of_the_wall": {"Al": {"ions_by_number_of_neighbours": {"4": 8}, "shortest_mean_longest_bond_Å": [2.374, 2.402, 2.427], "least_and_most_Bader_charge": [2.19, 2.2]}, "P": {"least_and_most_Bader_charge": [-2.2, -2.19]}}, "the_same_at_the_top_of_the_step": {"Al": {"ions_by_number_of_neighbours": {"3": 1, "4": 8}, "shortest_mean_longest_bond_Å": [2.365, 2.398, 2.428], "least_and_most_Bader_charge": [2.11, 2.21]}, "P": {"least_and_most_Bader_charge": [-2.21, -2.11]}}}, "step": {"wall's_area_in_the_cell_Å2": 65.8, "images'_energies_meV": [0, 255, 582, 448, 270, 451, 582, 253, 0], "share_of_the_step's_dipole_by_formal_charges": [0.0, 0.11, 0.27, 0.39, 0.5, 0.61, 0.72, 0.89, 1.0], "furthest_move": "Al, by 1.00 Å", "order": "The cell's 2 moving rows go one after another.", "field_that_would_tilt_every_image_below_the_start_to_first_order_MV_per_cm": 26.0}}, "in_r²SCAN": {"lattice_Å": {"a": 3.982, "c": 6.269}, "tensile_stress_GPa": {"a": 5.6, "c": 0.0}, "change_of_polarisation_as_the_wall_passes_by_Berry_phases_µC_per_cm2": 172.9}, "in_PBEsol": {"lattice_Å": {"a": 3.976, "c": 6.243}, "tensile_stress_GPa": {"a": 5.2, "c": 0.0}, "change_of_polarisation_as_the_wall_passes_by_Berry_phases_µC_per_cm2": 172.6}, "band_edges": {"about": "On the k-mesh, with the potentials lined up in the middles of the domains.", "r²SCAN+rVV10": {"gap_of_a_single_domain_eV": 1.984, "gap_of_the_cell_with_walls_eV": 1.918, "shifts_of_its_valence_and_conduction_edges_eV": [0.07, 0.0]}, "HSE06": {"gap_of_a_single_domain_eV": 2.401, "gap_of_the_cell_with_walls_eV": 2.333, "shifts_of_its_valence_and_conduction_edges_eV": [0.07, 0.0]}}, "structure_in_r²SCAN+rVV10": {"about": "The atoms within 5.5 Å of the plane where the domains were joined, in Å.", "cell": [[6.258, 0.0, 0.0], [0.0, 10.516, 0.0], [-0.001, 3.759, 35.276]], "atoms": ["Al -0.581 6.765 -4.806", "P 3.294 6.757 -4.807", "Al 2.546 9.009 -4.375", "P 0.164 9.017 -4.364", "Al -0.581 3.016 -3.502", "P 3.300 3.006 -3.514", "Al 2.546 5.250 -3.075", "P 0.170 5.264 -3.073", "Al -0.580 9.775 -2.191", "P 3.303 9.756 -2.210", "Al 2.540 1.482 -1.816", "P 0.150 1.505 -1.785", "Al -0.586 6.047 -0.924", "P 3.284 6.014 -0.920", "Al 2.541 8.247 -0.497", "P 0.155 8.275 -0.470", "Al 0.421 2.269 0.500", "P 2.807 2.241 0.473", "Al 3.548 4.469 0.926", "P -0.322 4.502 0.923", "Al 0.422 9.034 1.819", "P 2.812 9.011 1.788", "Al 3.543 0.741 2.194", "P -0.341 0.760 2.213", "Al 0.415 5.266 3.077", "P 2.792 5.253 3.075", "Al 3.543 7.500 3.506", "P -0.338 7.510 3.517", "Al 0.416 1.507 4.378", "P 2.798 1.499 4.367", "Al 3.543 3.751 4.808", "P -0.332 3.760 4.809"]}, "run_times": ["r²SCAN+rVV10 relaxation of the unit cell in our DFT code, with starts or steps proposed by the learned potential PET-MAD, and its Berry phases, 2 runs (4 atoms): 19 to 37 s each on 8 vCPUs (AMD EPYC, Intel Xeon).", "r²SCAN+rVV10 relaxations and elastic bands of a clean wall in our DFT code, with starts or steps proposed by the learned potential PET-MAD (108 atoms): 3,375 s on 16 vCPUs (Intel Xeon).", "r²SCAN+rVV10 single points in our DFT code, with a search for lower electronic states (108 atoms): 197 s on 16 vCPUs (Intel Xeon).", "LDA relaxation of the unit cell in our DFT code, with starts or steps proposed by the learned potential PET-MAD, and its Berry phases, 2 runs (4 atoms): 44 to 110 s each on 8 vCPUs (Intel Xeon).", "LDA single points in our DFT code, with a search for lower electronic states (108 atoms): 55 s on 16 vCPUs (Intel Xeon).", "HSE06 relaxation of the unit cell in our DFT code, with starts or steps proposed by the learned potential PET-MAD, 2 runs (4 atoms): 43 to 102 s each on 8 vCPUs (Intel Xeon).", "HSE06 single points in our DFT code, with a search for lower electronic states (108 atoms): 24 s on one H100.", "r²SCAN relaxation of the unit cell in our DFT code, with starts or steps proposed by the learned potential PET-MAD, and its Berry phases, 2 runs (4 atoms): 16 to 29 s each on 8 vCPUs (AMD EPYC).", "r²SCAN relaxations and elastic bands of a clean wall in our DFT code, with starts or steps proposed by the learned potential PET-MAD (108 atoms): 504 s on 16 vCPUs (AMD EPYC).", "r²SCAN single points in our DFT code, with a search for lower electronic states (108 atoms): 23 s on 16 vCPUs (AMD EPYC).", "PBEsol relaxation of the unit cell in our DFT code, with starts or steps proposed by the learned potential PET-MAD, and its Berry phases, 2 runs (4 atoms): 33 to 37 s each on 8 vCPUs (Intel Xeon).", "PBEsol relaxations and elastic bands of a clean wall in our DFT code, with starts or steps proposed by the learned potential PET-MAD (108 atoms): 1,455 s on 16 vCPUs (Intel Xeon).", "PBEsol single points in our DFT code, with a search for lower electronic states (108 atoms): 60 s on 16 vCPUs (Intel Xeon)."]}